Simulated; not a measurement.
{"formula": "Ca(VO)2(PO4)2", "space_group": "Fdd2", "property": "orbital make-up of the electronic states", "method": {"name": "r²SCAN+U (U = 1 eV on V), with Löwdin's projections of the states", "program": "our DFT code", "known_error": "In our tests on eleven compounds of Cr to Ni, VASP's U, which acts on other orbitals than our DFT code's, gave the d states 1 to 9 points more of the valence edge, in one made the lowest empty state another band's, and moved the d states' centre up by up to 0.4 eV and the anion's p down by up to 0.6 in the five where those were compared, while another choice of orbitals often changes a share by 10 to 60% of itself."}, "notes": ["Our DFT code projects the states on free atoms' orbitals, made orthogonal by Löwdin's method, and our own script averages over energy, so counts and shares are approximate.", "A shell's centre is the mean energy of the middle 80% of its filled states, over all its element's atoms, and its marks are the means around their 10% and 90% points. Its count includes its share of the bonds, so a formally empty shell has one too.", "What a shell has below the lowest energy that is counted, as in the 2s bands of N, O and F, is left out, so its count can be short.", "Energies are from the valence-band top, and states are counted down to −12 eV. A shell may have gaps between its marks, so its centre is a mean and needn't be a level. Weight in a distant band can pull a mark far out, and the centre too.", "The U lowers the filled states of the shell that it acts on and raises the empty ones, so these figures depend on its size.", "The shares of the highest filled and the lowest empty state are means over any states that are degenerate with them. Those within 0.3 eV can differ, since a flatter band nearby can outweigh that state.", "The rest of the states lies in shells that aren't named, such as most elements' outer s, or in no orbital, as between the atoms. Most metals' empty p shells aren't projected on, so their neighbours' counts and shares take in part of that weight.", "The empty d shell of Ca is projected on for the shares, and not for the counts.", "The d shell of Ca is wide enough to take in part of the neighbours' states, so its weight in the filled states can be too high.", "The remaining notes are on the crystal's structure and ground state.", "r²SCAN+U can choose the wrong magnetic order, or give one to a crystal that really has none.", "A U can give moments to a compound with one d electron that really has none, as it does the metal SrVO₃, and VO₂, whose ions really pair."], "caution": "The crystal's structure or ground state is in some doubt; see the notes after the results.", "values": {"filled_shells": {"V 3d": {"electrons_per_atom": 2.9, "centre_eV": -3.11, "lower_mark_eV": -6.3, "upper_mark_eV": -0.2}, "P 3p": {"electrons_per_atom": 1.0, "centre_eV": -6.2, "lower_mark_eV": -7.0, "upper_mark_eV": -3.7}, "O 2p": {"electrons_per_atom": 5.0, "centre_eV": -3.79, "lower_mark_eV": -7.0, "upper_mark_eV": -1.7}}, "shares_within_0.3_eV_of_the_valence_band_top_percent": {"V 3d": 72, "O 2p": 25, "P 3p": 1, "Ca 3d": 1, "the rest": 2}, "shares_within_0.3_eV_of_the_conduction_band_bottom_percent": {"V 3d": 77, "O 2p": 21, "the rest": 2}, "shares_of_the_highest_filled_state_percent": {"V 3d": 68, "O 2p": 29, "the rest": 2}, "shares_of_the_lowest_empty_state_percent": {"V 3d": 78, "O 2p": 19, "P 3p": 1, "the rest": 2}, "other_spins_edge_below_the_valence_band_top_eV": 1.39, "other_spins_edge_above_the_conduction_band_bottom_eV": 0.84, "top_and_bottom_have_opposite_spins": false}, "structure": {"cell": {"a": 11.671, "b": 15.824, "c": 7.207}, "sites": [["Ca", "8a", 0, 0, 0], ["V", "16b", 0.1112, 0.1186, 0.6063], ["P", "16b", 0.0004, 0.2077, 0.9951], ["O", "16b", 0.0006, 0.0831, 0.493], ["O", "16b", 0.0116, 0.1481, 0.8286], ["O", "16b", 0.0137, 0.3493, 0.6661], ["O", "16b", 0.1049, 0.2338, 0.4774], ["O", "16b", 0.108, 0.264, 0.012]], "relaxed_in": "r²SCAN+U (U = 1 eV on V)", "starting_structure": "a measured one from the Crystallography Open Database"}, "ground_state": {"method": "r²SCAN+U", "program": "our DFT code", "energy_above_hull_meV_per_atom": 0, "magnetic_order": "ferromagnetic", "kind_of_order_is_decided_in_this_method": false}, "notes_on_the_results": {"notes": ["The remaining notes are on the crystal's structure and ground state.", "The magnetic order is undecided, since the lowest states are too close to rank with confidence.", "The gap depends on the order: in r²SCAN+U and on the same k-points, another state, with opposed spins and no net moment, has a gap that is 0.09 eV wider.", "The electrons with a U may settle in several states, and this is the lowest that a search found in this cell."]}, "run_times": {"this_property": ["Our DFT code, r²SCAN+U single point with density of states, 2 runs (30 atoms, 5×5×5 k-mesh, 10×10×10 k-mesh for the density of states, spin-polarised): 4.0 to 4.2 min each on 16 vCPUs (AMD EPYC).", "Of these, the runs added for the analysis of the shells (methods run: r²SCAN+U) used 64 vCPU-minutes.", "Of these, the runs added for the analysis of the band edges (methods run: r²SCAN+U) used 67 vCPU-minutes.", "A calculation may also rest on runs that weren't added for it."]}}